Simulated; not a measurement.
{"formula": "C13H11CdCl2NO5", "space_group": "P2_1", "property": "surface energy and band edges", "of": {"face": "(1 0 -1)", "termination": "H, with H (out of HCl) at 0.17 Å, CN at 0.58 Å, H (out of C2H) at 0.99 Å, C2H2 (out of C2H3) at 1.24 Å, 3 C at 1.99 Å, H at 2.23 Å, H (out of C2H3) at 2.52 Å, 2 C (out of C2H) at 2.72 Å, Cl (out of HCl) at 3.59 Å and Cl at 3.94 Å beneath it as cut"}, "method": {"name": "r²SCAN+rVV10 on a slab, with HSE06 for the band edges that are marked so", "program": "dft", "known_error": "In our tests on ten faces, ionisation energies were on average 0.4 eV off in HSE06 and 0.8 in r²SCAN, and up to 1.1 and 1.7 too low (MgO), and seven faces' affinities 0.3 and 0.4 eV off on average, and up to 0.9 and 1.2; the surface energy is untested."}, "notes": ["The band edges are the crystal's own, and leave out the face's states in the gap.", "Layers, chains or molecules can stay where the learned potential left them, with forces under the limit, so the outer atoms' moves are unsure.", "The cut isn't flat, but goes round some atoms.", "The cut breaks only long contacts, 2.1 H–Cl (2.24 Å) per nm², for the two new faces together.", "The slab is bare and stoichiometric. A learned potential (PET-OMat) chose its cut and starting positions, from which r²SCAN+rVV10 relaxed it, with its middle held. A reconstruction may have been missed.", "The remaining notes are on the crystal's structure and ground state.", "The gap in r²SCAN+rVV10 is typically 20 to 30% too narrow, by our tests."], "structure": {"cell": {"a": 7.793, "b": 6.932, "c": 13.344, "beta": 103.75}, "sites": [["N", "2a", 0.0196, 0.0109, 0.3473], ["H", "2a", 0.0558, 0.29, 0.3005], ["H", "2a", 0.0222, 0.2329, 0.6082], ["H", "2a", 0.1354, 0.0152, 0.4036], ["H", "2a", 0.0897, 0.9139, 0.125], ["H", "2a", 0.2195, 0.4414, 0.1104], ["H", "2a", 0.2374, 0.7924, 0.8268], ["H", "2a", 0.3188, 0.2126, 0.7304], ["H", "2a", 0.3365, 0.0906, 0.8855], ["H", "2a", 0.3971, 0.3299, 0.2487], ["H", "2a", 0.3714, 0.5524, 0.2476], ["H", "2a", 0.3709, 0.5871, 0.9912], ["Cd", "2a", 0.4909, 0.6944, 0.4961], ["C", "2a", 0.0252, 0.0044, 0.9178], ["C", "2a", 0.0323, 0.6672, 0.7117], ["C", "2a", 0.0782, 0.3506, 0.6587], ["C", "2a", 0.1931, 0.6649, 0.7816], ["C", "2a", 0.196, 0.0008, -0.0031], ["C", "2a", 0.2079, 0.9512, 0.0998], ["C", "2a", 0.241, 0.3428, 0.7271], ["C", "2a", 0.3015, 0.5022, 0.7895], ["C", "2a", 0.3478, 0.0523, 0.9653], ["C", "2a", 0.3713, 0.9552, 0.17], ["C", "2a", 0.3851, 0.9392, 0.2842], ["C", "2a", 0.4756, 0.5024, 0.8628], ["C", "2a", 0.4891, 0.552, 0.9656], ["O", "2a", 0.0158, 0.0562, 0.8292], ["O", "2a", 0.1126, 0.4443, 0.0488], ["O", "2a", 0.3856, 0.4429, 0.2039], ["O", "2a", 0.3781, 0.7758, 0.3239], ["O", "2a", 0.403, 0.0984, 0.3313], ["Cl", "2a", 0.2487, 0.4369, 0.4672], ["Cl", "2a", 0.2951, 0.9455, 0.5621]], "relaxed_in": "r²SCAN+rVV10", "starting_structure": "a measured one from the Crystallography Open Database", "slab": {"atoms": 198, "thickness_A": 22.0, "surface_cell": {"a": 6.93, "b": 13.76, "gamma": 90.0}}}, "values": {"surface_energy_J_per_m2": 0.31, "ionisation_energy_eV": 4.82, "electron_affinity_eV": 1.58, "ionisation_energy_hse06_eV": 5.27, "electron_affinity_hse06_eV": 1.2, "gap_at_face_eV": 2.21, "empty_surface_states_below_conduction_bottom_eV": 1.03, "tensile_surface_stress_averaged_over_directions_N_per_m": 0.0, "outer_atoms_move_out_from_slab_middle_A": {"H": -0.67}}, "ground_state": {"method": "r²SCAN+rVV10", "program": "dft", "energy_above_hull_meV_per_atom": 168, "magnetic_order": "none"}, "notes_on_the_results": {"notes": ["The remaining notes are on the crystal's structure and ground state.", "Its volume ends 7% smaller than in the measured structure from which it began. The calculation leaves out thermal and zero-point expansion."]}, "run_times": {"this_property": ["The learned potential PET-OMat, first guess at the structure, which DFT may not use (66 atoms): 51 s on 4 vCPUs (AMD EPYC).", "The learned potential PET-OMat, screening and relaxations of candidate slabs, 9 runs: from 7 s (at most 128 atoms) to 17 min (at most 200 atoms, 12 faces) on 16 vCPUs, summing to 40 min.", "r²SCAN+rVV10 single point, 16 runs: from 16 s (66 atoms, 18 k-points) to 2.1 min (264 atoms, 4 k-points, cell with vacuum) on 16 vCPUs (Intel Xeon), summing to 14 min.", "r²SCAN+rVV10 relaxation in a fixed cell, 4 runs (cell with vacuum): from 73 s (66 atoms, 9 k-points, 10 steps) to 4.7 min (198 atoms, 6 k-points, 15 steps) on 16 vCPUs (Intel Xeon), summing to 11 min.", "r²SCAN+rVV10 single point with band energies, 4 runs: from 13 s (66 atoms, 12 k-points, bands at 1 k-point) to 4.0 min (198 atoms, 6 k-points, bands at 14 k-points, cell with vacuum) on 16 vCPUs (Intel Xeon), summing to 6.6 min.", "HSE06 single point with band energies (66 atoms, 12 k-points, bands at 3 k-points): 1.8 min on 32 vCPUs (Intel Xeon).", "HSE06 single point, 2 runs (cell with vacuum): 52 s (66 atoms, 4 k-points) and 93 s (132 atoms, 2 k-points) on 16 vCPUs (Intel Xeon).", "Together these used 21 vCPU-hours.", "These runs were for 6 cuts of its faces together."]}}